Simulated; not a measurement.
{"formula": "Pb2ZrTiO6", "space_group": "I4mm", "property": "core-level shift in X-ray photoemission", "of": {"line": "Ti 2p", "reference": "titanium, in space group 194"}, "method": {"name": "r²SCAN without spin–orbit coupling, with a core electron taken out of one atom in a supercell of 80 atoms, and the valence electrons relaxed (ΔSCF). Our own script subtracts the reference crystal's result", "program": "VASP 6.6.1, with our DFT code and pydefect 0.10.1 for a charged supercell's images", "known_error": "In our tests on 16 lines of oxides with a gap, 11 shifts were 0.4 to 1.5 eV above the measured ones, by 1.1 on average, and the others, which were Ti's and those of the narrow-gap Bi₂O₂Se, were up to 0.8 below them."}, "notes": ["The hole leaves the supercell charged. The screening part includes a correction of +0.34 eV for its periodic images, with the electrons' permittivity of 5.8 to 6.1 that our DFT code gives in r²SCAN.", "Counted from the valence band's top, as the known error's measurements of such crystals are too, a shift tells as much of that top as of the atom's charge. Counted from the Fermi level, as most spectra are, the line would lie higher by up to that top's real distance from the conduction band. The top is r²SCAN's, whose error differs between kinds of state, so a small shift between two crystals with unlike tops may be the functional's.", "A positive shift is a higher binding energy than the reference's. The initial-state part is from the level's depth in the ground state, and the screening part is positive where the hole is screened less well than in the reference. Satellites, vibrations and surfaces are left out.", "The level's depth is from the crystal's own cell, and the screening part from two runs of the supercell with the same settings, with the hole and without. There the hole's atom is a species of its own, and the others may have softer PAW files.", "The reference was calculated at its measured structure.", "The remaining notes are on the crystal's structure and ground state.", "The gap in r²SCAN is typically 20 to 30% too narrow, by our tests."], "caution": "The crystal's structure or ground state is in some doubt; see the notes after the results.", "structure": {"cell": {"a": 5.679, "c": 8.428}, "sites": [["Pb", "4b", 0, 0.5, 0], ["Zr", "2a", 0, 0, 0.2235], ["Ti", "2a", 0, 0, 0.7208], ["O", "2a", 0, 0, 0.4527], ["O", "2a", 0, 0, 0.9351], ["O", "8c", 0.2427, 0.2427, 0.6829]], "relaxed_in": "r²SCAN", "starting_structure": "an ordered model of a disordered alloy, made by putting other elements into a structure from the Materials Project or the Crystallography Open Database and relaxing it with the learned potential PET-OMat"}, "values": {"binding_energy_from_the_valence_band_top_eV": 455.63, "binding_energy_shift_eV": 1.83, "initial_state_part_eV": 0.1, "screening_part_eV": 1.73, "counted_from": "the valence band's top", "reference_counted_from": "the Fermi level"}, "ground_state": {"method": "r²SCAN", "program": "our DFT code", "energy_above_hull_meV_per_atom": 31, "magnetic_order": "none"}, "notes_on_the_results": {"notes": ["The remaining notes are on the crystal's structure and ground state.", "Another structure of this formula, one from the Materials Project in space group P4mm, lies 10 meV per atom below the crystal."]}, "run_times": {"this_property": ["Our DFT code, r²SCAN DFPT permittivity and Born charges with their ground state (10 atoms, 5×5×5 k-mesh, 5×5×5 k-mesh for the density and further k-points of its own for the field's response): 9 s on 16 vCPUs (AMD EPYC).", "pydefect, image-charge correction: 1 s on 4 vCPUs (Intel Xeon).", "Its runs, timed or not, include those on its reference."]}}